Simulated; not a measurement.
{"property": "core-level binding energies and their shifts (XPS)", "surface": "amorphous HfO₂ with 6.7 OH per nm²", "species": "NEt3 (triethylamine), adsorbed whole. Its N is bonded to 1 Hf of the surface.", "structure_from": "r²SCAN+rVV10 in our DFT code relaxed it, after a search with a learned potential. It's the lowest structure found in which the adsorbate stays whole, and its reactions, which may lead lower, weren't searched for. In that functional it lies at -1.11 eV from the clean slab and the free adsorbate.", "slab": "The slab was cut from a glass that the learned potential PET-MAD-S 1.6 quenched from the melt, and that r²SCAN+rVV10 relaxed to zero stress. Its lower part is held, and carries three split water molecules. That potential placed the water, and annealed the slab, and r²SCAN+rVV10 then chose among several forms. Here its cell has 63 O, 28 Hf, 29 H, 6 C and N in all, on 1.19 nm², which makes 0.84 of the added species per nm². This is one patch of 1.2 nm² of one glass, whose sites differ from each other and from other patches'.", "definition": "A binding energy is the energy that takes one electron out of that atom's core shell, with the other electrons relaxed and the nuclei held, as in the main line of an X-ray photoelectron spectrum (XPS). It counts from the clean face's vacuum level, with the substrate's own lines held where they are on the clean face, as spectra are aligned in practice. A measured spectrum counts from the sample's Fermi level, and so lies several eV lower, so it's the distances between the lines here, the substrate's included, that compare with one. A shift is this line less the other, so that a positive one is a higher binding energy. Its initial-state part is the change in the depth of the shell's Kohn–Sham level without a hole, and its final-state part is the rest, which is negative where the hole is better screened. Satellites, multiplets and vibrations are left out.", "method": "Plane-wave PAW DFT in VASP 6.6.1, in r²SCAN, HSE06 and PBEsol, all on that one structure, with a cutoff of 450 eV, real-space projectors, Gaussian smearing of 0.05 eV, the Γ point, and the Coulomb kernel cut off across the vacuum. The PAW files are O, Hf_sv_GW, H, C and N_GW. Each energy is the difference of two self-consistent total energies, with and without the hole (ΔSCF). The hole is spherical and has no spin, and the rest of the core is frozen. The runs have no spin. The electron leaves the slab. Our own classical correction turns the thin slab, with a hole in every cell, into a thick solid with one hole. It treats the hole as a charge in a layered dielectric (after Komsa and Pasquarello, Phys. Rev. Lett. 110, 095505, 2013), whose permittivity is the slab's own answer to a field in r²SCAN. With a hole the bands' fillings are held, with few or no empty bands, so VASP's warnings of too few bands and of their order are expected. The energy is minimised until a step gains under 3 meV, or for at most 16 steps (twice, if those still gain over 30), in PBEsol from the ground state's orbitals, and then in each other functional from the last one's. That aims at the state which grows out of the ground state, though where the hole pulls an empty level down, electrons can drift into it. Charges are Bader's, from critic2, and count the hole's own. They're only a rough guide to a shift, since a hole makes its atom's basin swell, and the border between two atoms of one element moves easily. So a species' gain of Bader electrons overstates what the hole draws from the slab, most of all where its atom is bonded to the surface. A bond here is a distance within about 0.4 Å of the sum of two covalent radii.", "scale": "The calculation gives only differences, so each functional is made to match one measured line of each element, which no shift depends on: N 1s at 405.52 eV in NH3 gas (as given by Jana and Herbert, 2023); C 1s at 290.84 eV in CH4 gas (as given by Wang and Chong, 2025); Hf 4f7/2 at 14.2 eV from the Fermi level in hafnium (as given by the X-Ray Data Booklet), with HSE06 made to match r²SCAN on HfCl4 gas instead; O 1s at 539.9 eV in H2O gas (as given by Ozaki et al., 2016). ", "known_errors": "Our lab check was on OH, water and small molecules on oxides, half of them on TiO₂. r²SCAN missed 14 measured shifts between two lines of one element in one sample by 0.30 eV on average, or 11% of their mean size (HSE06 by 0.31 eV and PBEsol by 0.29 eV), and by 1.1 at most, and had the right sign in 14 of the 14 of 0.2 eV or more. It missed 4 distances between lines of unlike elements by 0.34 eV on average, or 0.16% (HSE06 by 0.26 eV and PBEsol by 0.53 eV), and by 0.5 at most. That met our own marks. It had no case like this one, with such a species on this sort of substrate, so these values' errors may be larger. A transition metal's own line in a compound is less sure: r²SCAN missed 6 measured shifts of Ti, Cr, Fe and Co between gases by 0.45 eV on average, or 18% (HSE06 by 0.30 eV). The scale of Hf is set in a metallic crystal, and carries over to other materials less well. On such scales r²SCAN's binding energies of gases were off from measurements by -0.1 to +0.1 eV for Sn, -1.2 to -0.3 eV for Ti, -1.1 to -0.3 eV for Cr, +0.3 to +0.4 eV for Fe and +0.2 to +0.9 eV for Co (at most 0.3%), and no other element was tested. A distance between such a line and another element's has that error too, and shifts between like compounds should be surer. On the molecules by which we chose the PAW files, r²SCAN's shifts differed on average from those of all-electron PySCF, whose whole core relaxes, by 0.04 eV for N (1%; 8 molecules; 0.02 eV in the final-state part alone), 0.05 eV for C (1%; 10 molecules; 0.03 eV in the final-state part alone), 0.04 eV for Hf (2%; 3 molecules; 0.25 eV in the final-state part alone) and 0.03 eV for O (2%; 8 molecules; 0.05 eV in the final-state part alone). In tests on a few insulators and semiconductors, a line moved by 0.03 eV on average and 0.16 at most with the holes twice as far apart, at the same coverage (21 holes, in PBEsol); by 0.03 eV on average and 0.10 at most with a thicker slab (9 holes, in PBEsol); by 0.01 eV on average and 0.08 at most with a finer k-mesh (15 holes, in PBEsol); by 0.03 eV on average and 0.13 at most with a cutoff of 600 eV and exact projectors (9 holes, in r²SCAN). Between our thin slabs of one compound, the distance of the substrate's own lines from each other varies by up to about 0.4 eV (0.7 in SrTiO₃). No shift of a surface species from a free molecule was checked against measurements, and such a one also has the error of the face's vacuum level. The lines are for this coverage, and include the field of the species in the other cells. In three PBEsol tests outside metals, a quarter of the coverage moved a line by 0.14 to 0.37 eV, or 14 to 27% of the species' change to the vacuum level. A line also depends on its structure: bonds 0.02 Å shorter moved one molecule's Hf 4f by 0.22 eV.", "substrate": {"about": "Its own lines are of a hole on one atom near the clean slab's middle, which is only 6 Å under its outermost atoms, moved by their initial-state shifts to the mean of that element's atoms there.", "binding_energy_eV": {"Hf 4f7/2": {"r²SCAN": 20.53, "HSE06": 20.5, "PBEsol": 20.19}, "O 1s": {"r²SCAN": 534.35, "HSE06": 534.35, "PBEsol": 534.51}}, "standard_deviation_of_those_atoms'_levels_in_r²SCAN_eV": {"Hf": 0.2, "O": 0.3}, "electronic_permittivity_in_the_slab's_middle_in_r²SCAN": 4.4, "change_of_the_vacuum_level_from_the_clean_face's_in_r²SCAN_eV": -0.34}, "lines": [{"line": "N 1s", "atom": "N1", "which_is": "N in NEt3, bonded to 3 C, and to Hf of the surface", "atoms_like_it_with_itself": 1, "bond_lengths_ang": {"C": [1.48, 1.48, 1.49], "surface Hf": [2.78]}, "height_over_the_clean_face's_outermost_heavy_atom_ang": -0.9, "binding_energy_eV": {"r²SCAN": 403.9, "HSE06": 403.98, "PBEsol": 403.98}, "shifts": [{"from": "free NEt3's N bonded to 3 C", "eV": {"r²SCAN": -0.27, "HSE06": -0.26, "PBEsol": -0.36}, "initial-state_part_in_r²SCAN_eV": 1.07, "final-state_part_in_r²SCAN_eV": -1.34}], "in_r²SCAN": {"bader_charge_without_and_with_the_hole_e": [-1.11, -1.13], "species'_gain_of_bader_electrons_with_the_hole": 0.13, "correction_for_the_hole's_images_already_included_eV": 2.79}}, {"line": "C 1s", "atom": "C2", "which_is": "C in NEt3, bonded to 2 H, N and C", "atoms_like_it_with_itself": 3, "bond_lengths_ang": {"H": [1.09, 1.09], "N": [1.48], "C": [1.52]}, "height_over_the_clean_face's_outermost_heavy_atom_ang": -0.9, "binding_energy_eV": {"r²SCAN": 290.05, "HSE06": 290.11, "PBEsol": 290.0}, "shifts": [{"from": "free NEt3's C bonded to 2 H, N and C", "eV": {"r²SCAN": -1.0, "HSE06": -0.97, "PBEsol": -1.1}, "initial-state_part_in_r²SCAN_eV": 0.29, "final-state_part_in_r²SCAN_eV": -1.29}], "in_r²SCAN": {"bader_charge_without_and_with_the_hole_e": [0.38, -0.77], "species'_gain_of_bader_electrons_with_the_hole": 0.11, "range_of_the_like_atoms'_initial-state_shifts_from_this_one_eV": [-0.04, 0.09], "correction_for_the_hole's_images_already_included_eV": 2.76}}, {"line": "C 1s", "atom": "C3", "which_is": "C in NEt3, bonded to 3 H and C", "atoms_like_it_with_itself": 3, "bond_lengths_ang": {"H": [1.09, 1.09, 1.09], "C": [1.52]}, "height_over_the_clean_face's_outermost_heavy_atom_ang": 0.4, "binding_energy_eV": {"r²SCAN": 289.62, "HSE06": 289.65, "PBEsol": 289.57}, "shifts": [{"from": "free NEt3's C bonded to 3 H and C", "eV": {"r²SCAN": -0.74, "HSE06": -0.72, "PBEsol": -0.82}, "initial-state_part_in_r²SCAN_eV": 0.37, "final-state_part_in_r²SCAN_eV": -1.11}], "in_r²SCAN": {"bader_charge_without_and_with_the_hole_e": [-0.02, -1.13], "species'_gain_of_bader_electrons_with_the_hole": 0.09, "range_of_the_like_atoms'_initial-state_shifts_from_this_one_eV": [-0.12, 0.22], "correction_for_the_hole's_images_already_included_eV": 2.92}}, {"line": "Hf 4f7/2", "atom": "Hf4", "which_is": "surface Hf bonded to 6 O, and to N of the species", "atoms_like_it_with_itself": 1, "bond_lengths_ang": {"O": [2.01, 2.06, 2.07, 2.11, 2.22, 2.29], "species N": [2.78]}, "height_over_the_clean_face's_outermost_heavy_atom_ang": -3.2, "binding_energy_eV": {"r²SCAN": 20.79, "HSE06": 20.79, "PBEsol": 20.42}, "shifts": [{"from": "the substrate's own line", "eV": {"r²SCAN": 0.27, "HSE06": 0.3, "PBEsol": 0.23}, "initial-state_part_in_r²SCAN_eV": 0.26, "final-state_part_in_r²SCAN_eV": 0.01}], "in_r²SCAN": {"bader_charge_without_and_with_the_hole_e": [2.61, 2.74], "correction_for_the_hole's_images_already_included_eV": 2.46}}], "agreement_of_the_functionals": {"shifts_whose_sign_they_agree_on": 4, "shifts_whose_sign_they_disagree_on": 0, "their_mean_span": "0.10 eV, or 17% of the shifts' mean size"}, "clean_face's_top_atoms'_binding_energies_in_r²SCAN_eV": ["Hf bonded to 6 O, 3.3 Å deep: 20.79", "Hf bonded to 7 O, 3.3 Å deep: 20.74"], "structure": {"about": "In Å, with z along the outward normal. The atoms with lines are numbered, and the rest of the species and the slab's nearest atoms follow.", "cell_ang": [[11.045, 0.0, 0.0], [-0.301, 10.819, 0.0], [0.0, 0.0, 24.0]], "atoms": ["N1 0.00 0.00 0.00", "C2 1.48 -0.02 0.02", "C3 2.19 0.52 1.25", "Hf4 -0.91 -1.21 -2.33", "C -0.15 -2.21 1.17", "C -0.56 -0.75 1.14", "C -0.51 1.40 -0.04", "C -0.72 2.15 1.27", "H -0.38 -2.73 0.24", "H -0.69 -2.73 1.96", "H 0.92 -2.33 1.37", "H -1.65 -0.68 1.06", "H -0.28 -0.28 2.09", "H 1.80 0.55 -0.85", "H 1.80 -1.04 -0.17", "H 2.04 1.59 1.39", "H 3.27 0.37 1.12", "H 1.89 0.01 2.17", "H -1.46 1.39 -0.57", "H 0.17 1.96 -0.68", "H -1.02 3.17 1.01", "H 0.17 2.22 1.89", "H -1.51 1.71 1.87", "O -1.86 -1.72 -4.03", "O 0.00 0.36 -3.30", "O 1.09 -1.70 -2.25", "O -2.48 -1.59 -0.97", "O -2.31 0.50 -2.48", "O -0.62 -3.44 -2.72", "H -2.91 -7.07 1.38", "H -3.65 1.39 0.95", "H -2.61 -2.53 -0.74", "O -3.88 1.39 0.02", "H 3.85 2.79 0.00", "O -1.95 -4.58 -0.63", "O -0.58 3.33 -2.80", "O 3.75 -0.15 -2.53", "O 4.52 2.20 -0.36", "H -6.09 -1.50 -0.16", "O 2.11 1.78 -3.38", "Hf 1.92 -0.31 -3.62", "Hf -3.97 -0.06 -1.53", "Hf 4.04 1.95 -2.45", "O -3.66 -6.70 0.91", "O -2.96 3.89 -1.73", "Hf 1.37 3.78 -3.02", "H -2.54 -5.10 -0.05"]}, "run_times": ["the ground state of a slab in VASP, in PBEsol and then r²SCAN and then HSE06, with its answer to a field (127 atoms): 2,558 s on 16 vCPUs (AMD EPYC).", "a core hole of a slab in VASP, in PBEsol and then r²SCAN and then HSE06, 4 runs (127 atoms): 1,093 to 1,457 s each on 16 vCPUs (AMD EPYC)."]}